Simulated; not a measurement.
{"formula": "Ti12AgIn3", "space_group": "P4/mmm", "property": "plasma frequency and Fermi velocity", "method": {"name": "r²SCAN", "program": "The DFT code and BoltzTraP2 26.3.1", "known_error": "In our tests on 28 metals, its plasma frequencies missed the measured ones by 13% in the median and were mostly too high, most of all in the magnets Fe and FeSn, at 1.7 and 2.6 times the measured."}, "notes": ["BoltzTraP2 interpolated the bands from 507 irreducible k-points. The sums over the Fermi surface are at 300 K, without spin–orbit coupling. The plasma frequency is Drude's, unscreened. All electrons are taken to have one mean free path λ, which isn't calculated. Correlations that make electrons heavier are left out.", "These are the figures of the magnetic order that is given, and can change much with that order.", "The remaining notes are on the crystal's structure and ground state.", "r²SCAN can give a metal moments that are too large, or that the real one lacks, and can choose the wrong order."], "structure": {"cell": {"a": 4.217, "c": 16.512}, "sites": [["Ti", "1a", 0, 0, 0], ["Ti", "1b", 0, 0, 0.5], ["Ti", "2g", 0, 0, 0.245], ["Ti", "4i", 0, 0.5, 0.119], ["Ti", "4i", 0, 0.5, 0.3724], ["Ag", "1c", 0.5, 0.5, 0], ["In", "1d", 0.5, 0.5, 0.5], ["In", "2h", 0.5, 0.5, 0.246]], "relaxed_in": "r²SCAN", "starting_structure": "a calculated one from the Alexandria database"}, "values": {"plasma_frequency_eV": 2.13, "rms_fermi_velocity_1e5_m_per_s": 2.37, "resistivity_times_mean_free_path_1e-16_ohm_m2": 28.3, "lowest_plasma_frequency_eV": 1.7, "highest_plasma_frequency_eV": 2.32, "resistivity_times_mean_free_path_along_best_axis_1e-16_ohm_m2": 23.6, "resistivity_times_mean_free_path_along_worst_axis_1e-16_ohm_m2": 46.9, "spin_polarisation_of_current_percent": 35}, "ground_state": {"method": "r²SCAN", "program": "dft", "energy_above_hull_meV_per_atom": 32, "magnetic_order": "ferromagnetic"}, "notes_on_the_results": {"notes": ["The plasma frequency is 2.32 eV in the ab plane and 1.70 along c, with a root mean square of 2.13.", "The resistivity times λ is 23.6 × 10⁻¹⁶ Ω m² in the ab plane and 46.9 along c, with a harmonic mean of 28.3.", "The mean plasma frequency is 1.75 eV for the majority spin and 1.22 eV for the minority spin, which add in squares. In these sums the two spins have 0.41 and 0.16 states per eV and atom, with root-mean-square velocities of 2.30 and 2.55 × 10⁵ m/s. With one relaxation time, the current's spin polarisation is 35%, in favour of the majority spin."]}, "run_times": {"this_property": ["r²SCAN single point with band energies, 8 runs (16 atoms, 726 k-points, spin-polarised): from 52 s (bands at 40 k-points) to 2.9 min (bands at 198 k-points) on 16 vCPUs, summing to 13 min.", "BoltzTraP2, band interpolation and Boltzmann transport, 4 runs (16 atoms, 26 bands): from 8 s (40 irreducible k-points) to 11 s (507 irreducible k-points) on 4 vCPUs (AMD EPYC), summing to 36 s.", "Together these used 3.6 vCPU-hours."]}}